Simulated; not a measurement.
{"formula": "Cu3(TeO3)2I2", "space_group": "C2/m", "property": "magnetic ground state among collinear orders", "method": {"name": "r²SCAN+rVV10", "program": "dft", "known_error": "On insulators without a U in our tests, it told rightly whether a magnet has a net moment or is an antiferromagnet in 124 of 135, missed measured ordered moments by 0.4 μB on average, and gave an order to 9 of 22 that really have none. Its competing phases and elements may have used any of our builds. Put on one zero, their energies agreed within 0.13 meV per atom in nine of ten, but about one magnetic run in fifty ended in another state."}, "notes": ["The moments are spins alone, and a site's is that within a sphere whose radius is about 0.4 of its atom's shortest bond.", "A label such as Cu1 counts that element's sites, in the structure's order.", "The values with spin–orbit coupling rest on a further run, with no atom moved and the spins started along c. All the others leave it out.", "r²SCAN binds monovalent Cu in oxides too weakly against divalent Cu and the metal, by about 0.1 eV for each Cu atom in our test against measurement. So it makes Cu₂O unstable against CuO and Cu, though the real one is stable. r²SCAN binds monovalent Cu in halides too weakly against divalent Cu and the metal, by 0.3 to 0.5 eV for each Cu atom in our tests against measurement. So it makes the real CuCl, CuBr and CuI unstable, and halides with less Cu too stable.", "Without a U, the gap in r²SCAN+rVV10 of a compound with moments on an open d shell can be several times too narrow."], "caution": "Some of these results are doubtful; see the notes after them.", "structure": {"cell": {"a": 9.317, "b": 6.278, "c": 8.771, "beta": 105.41}, "sites": [["Cu", "2a", 0, 0, 0], ["Cu", "4i", 0.406, 0, 0.1218], ["Te", "4i", 0.1703, 0, 0.7578], ["I", "4i", 0.2804, 0, 0.359], ["O", "4i", 0.3648, 0, 0.881], ["O", "8j", 0.0893, 0.1962, 0.882]], "relaxed_in": "r²SCAN+rVV10", "starting_structure": "a calculated one, made by putting other elements into a structure from the Materials Project or the Crystallography Open Database and relaxing it with the learned potential PET-OMat"}, "values": {"magnetic_order": "antiferromagnetic", "kind_of_order_is_decided_in_this_method": true, "net_moment_μB_per_formula_unit": 0.0, "site_moments_μB": {"Cu1": [0.57, -0.57], "Cu2": [0.59, -0.59], "I": [0.04, -0.04], "O1": [0.05, -0.05]}, "with_spin_orbit": {"sizes_of_spin_moments_μB": {"Cu": 0.58}}, "without_it_on_the_same_k_points": {"sizes_of_spin_moments_μB": {"Cu": 0.58}}, "list_of_orders": [{"order": "the ground state's order (spins opposed in none of the Cu2–Cu2 pairs at 3.06 Å, all of the Cu1–Cu2 pairs at 3.49 Å, none at 3.67 Å and none of the Cu2–Cu2 pairs at 6.41 Å)", "energy_meV_per_magnetic_atom": -76}, {"order": "spins opposed in none of the Cu2–Cu2 pairs at 3.06 Å, all of the Cu1–Cu2 pairs at 3.49 Å, all at 3.67 Å and all of the Cu2–Cu2 pairs at 6.41 Å", "energy_meV_per_magnetic_atom": -75}, {"order": "spins opposed in none of the Cu2–Cu2 pairs at 3.06 Å, all of the Cu1–Cu2 pairs at 3.49 Å, none at 3.67 Å and all of the Cu2–Cu2 pairs at 6.41 Å", "energy_meV_per_magnetic_atom": -74}, {"order": "spins opposed in all of the Cu2–Cu2 pairs at 3.06 Å, half of the Cu1–Cu2 pairs at 3.49 Å, all at 3.67 Å and none of the Cu2–Cu2 pairs at 6.41 Å", "energy_meV_per_magnetic_atom": -51}, {"order": "parallel spins", "energy_meV_per_magnetic_atom": 0}]}, "ground_state": {"method": "r²SCAN+rVV10", "program": "dft", "energy_above_hull_meV_per_atom": 13}, "notes_on_the_results": {"notes": ["By their coarse meshes of k-points, the list's energies can be several meV off.", "Spins are parallel out to 3.10 Å, and opposed in all of the Cu1–Cu2 pairs at 3.50 Å and in none at 3.65 Å. The spins form alternating (010) layers, 3.1 Å apart.", "This is the lowest state found from 20 collinear starts. The list's distances and energies, per Cu, are from rougher runs with fewer k-points, on the structure relaxed from parallel spins. With the two compared states relaxed and with the full k-points, this state lies 83 meV per Cu below parallel spins. The list leaves out further states, from −71 up."]}}